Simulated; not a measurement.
{"formula": "Ta3RuN", "space_group": "Cmcm", "property": "electric field gradients and quadrupole couplings", "method": {"name": "r²SCAN", "program": "dft", "known_error": "In our tests on 74 crystals, 83 quadrupole couplings of various elements lay typically 10% from the measured ones, and within 25% four times in five, though small ones can be far off."}, "notes": ["The gradients are for atoms at rest. Vzz is the tensor's principal value of largest size. A coupling is the size of eQVzz/h, for the isotope's tabulated quadrupole moment Q (Stone, IAEA, INDC(NDS)-0833, 2021). A site's number counts its element's sites in the structure's order.", "Spin–orbit coupling is left out, which can move the gradients at and beside Ta. In our tests it moved some heavy elements' by next to nothing, and Bi's in Bi₂Se₃ by over half."], "caution": "Some of these results are doubtful; see the notes after them.", "structure": {"cell": {"a": 3.077, "b": 11.025, "c": 8.52}, "sites": [["Ta", "4c", 0, 0.0426, 0.25], ["Ta", "8f", 0, 0.3682, 0.0487], ["Ru", "4c", 0, 0.746, 0.25], ["N", "4a", 0, 0, 0]], "relaxed_in": "r²SCAN", "starting_structure": "a calculated one from the Alexandria database"}, "values": {"sites": {"Ta1": {"Vzz_1e21_V_per_m2": -7.87, "asymmetry": 0.71, "isotope": "181Ta", "quadrupole_coupling_size_MHz": 603, "highest_NQR_line_MHz": 122}, "Ta2": {"Vzz_1e21_V_per_m2": 6.41, "asymmetry": 0.55, "isotope": "181Ta", "quadrupole_coupling_size_MHz": 492, "highest_NQR_line_MHz": 102}, "Ru": {"Vzz_1e21_V_per_m2": -9.2, "asymmetry": 0.81, "isotope": "101Ru", "quadrupole_coupling_size_MHz": 102, "highest_NQR_line_MHz": 27.9}, "N": {"Vzz_1e21_V_per_m2": -0.62, "asymmetry": 0.69, "Vzz_axis": "at 65° to its shortest bond (to Ta)", "isotope": "14N", "quadrupole_coupling_size_MHz": 0.306, "highest_NQR_line_MHz": 0.282}}}, "ground_state": {"method": "r²SCAN", "program": "dft", "energy_above_hull_meV_per_atom": 79, "magnetic_order": "none"}, "notes_on_the_results": {"notes": ["By Löwdin's projections, N's p orbital along the axis of Vzz holds 1.41 electrons, and the two across it 1.39 each on average. These counts move charge from anions to cations, so they compare only between sites with like neighbours, and to about 0.03 electron. In our tests an imbalance of under 0.2 electron followed the gradient poorly.", "At Ta1, Ta2 and Ru, a coarser mesh of k-points may change the gradient by up to a quarter, or by 0.04 × 10²¹ V/m² where it is small.", "Where the asymmetry is near 1, Vzz's sign and axis say little."]}, "run_times": {"this_property": ["r²SCAN single point with electric field gradients, 2 runs (10 atoms): 14 s (1,500 k-points) and 25 s (2,880 k-points) on 16 vCPUs (AMD EPYC).", "r²SCAN single point (10 atoms, 648 k-points): 39 s on 4 vCPUs (AMD EPYC).", "Together these used 13 vCPU-minutes."]}}